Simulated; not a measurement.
{"formula": "Sc4MgPd5", "space_group": "P4/mmm", "property": "surface energy and work function", "of": {"face": "(1 0 0)", "terminations": ["Sc4Mg, with 5 Pd at 1.64 Å beneath it as cut", "5 Pd, with Sc4Mg at 1.64 Å beneath it as cut"]}, "method": {"name": "r²SCAN on a slab", "program": "dft", "known_error": "In our r²SCAN tests, work functions were 0.2 eV too low on average and up to 0.7 (37 faces of 16 crystals), and five elements' mean surface energies within 21% of measurement; compounds' are untested."}, "notes": ["The surface stress is rough: in our test on one face of a metal, it went from 0.8 to 1.9 N/m with the mesh and the thickness.", "The slab's two sides differ, so its energy and stress are their means, and any pair of numbers is in the order of the terminations.", "The slab is bare and stoichiometric. A learned potential (PET-OMat) chose its cut and starting positions, from which r²SCAN relaxed it, with its middle held. A reconstruction may have been missed, and no other thickness was tried."], "structure": {"cell": {"a": 3.279, "c": 16.243}, "sites": [["Sc", "2g", 0, 0, 0.1939], ["Sc", "2g", 0, 0, 0.3978], ["Mg", "1a", 0, 0, 0], ["Pd", "1d", 0.5, 0.5, 0.5], ["Pd", "2h", 0.5, 0.5, 0.0962], ["Pd", "2h", 0.5, 0.5, 0.2954]], "relaxed_in": "r²SCAN", "starting_structure": "a calculated one from the Alexandria database", "slab": {"atoms": 40, "thickness_A": 13.1, "surface_cell": {"a": 3.28, "b": 16.24, "gamma": 90.0}}}, "values": {"mean_surface_energy_J_per_m2": 1.72, "work_function_eV": [3.49, 4.49], "mean_tensile_surface_stress_averaged_over_directions_N_per_m": 1.0, "outer_atoms_move_out_from_slab_middle_A": [{"Sc": -0.06, "Mg": -0.1}, {"Pd": -0.21}]}, "ground_state": {"method": "r²SCAN", "program": "dft", "energy_above_hull_meV_per_atom": 0, "magnetic_order": "none"}, "notes_on_the_results": {"notes": ["The cut breaks 30.0 Sc–Pd (2.81 to 2.85 Å), 9.4 Pd–Pd (3.28 Å), 7.5 Mg–Pd (2.80 Å), 7.5 Sc–Sc (3.28 Å) and 1.9 Mg–Mg (3.28 Å) bonds per nm², for the two new faces together."]}, "run_times": {"this_property": ["The learned potential PET-OMat, first guess at the structure, which DFT may not use (10 atoms): 12 s on 4 vCPUs (AMD EPYC).", "The learned potential PET-OMat, screening and relaxations of candidate slabs, 4 runs (at most 112 atoms): from 25 s (1 face) to 3.0 min (15 faces) on 16 vCPUs (AMD EPYC), summing to 4.4 min.", "r²SCAN relaxation in a fixed cell, 3 runs (cell with vacuum): from 17 s (10 atoms, 121 k-points, 4 steps) to 2.0 min (40 atoms, 33 k-points, 5 steps) on 16 vCPUs (Intel Xeon), summing to 3.3 min.", "r²SCAN single point, 5 runs: from 13 s (10 atoms, 1,360 k-points) to 2.3 min (50 atoms, 48 k-points, cell with vacuum) on 16 vCPUs, summing to 5.2 min.", "r²SCAN single point (10 atoms, 289 k-points, cell with vacuum): 51 s on 4 vCPUs (AMD EPYC).", "Together these used 3.5 vCPU-hours.", "These runs were for 3 cuts of its faces together."]}}